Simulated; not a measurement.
{"formula": "GeSe", "space_group": "Pnma", "property": "the electronic and static permittivities, Born charges and optical vibrations at Γ", "method": {"name": "the dielectric response, starting from the crystal as relaxed in r²SCAN0", "program": "our DFT code", "run_in": "r²SCAN0", "by_quantity": ["birefringence: r²SCAN0, of the electrons alone, at long wavelengths; in size", "refractive index: r²SCAN0, of the electrons alone, at long wavelengths"], "in_general": "Perturbation theory gives the electronic permittivity and, except in most magnets, the Born charges. Where it can't take the ground state's functional, another stands in. Harmonic vibrations give the ions' part. Against measurements, r²SCAN's electronic permittivity was typically 5% off (HSE06's 2%), at worst 31% high or 66% low, and the top frequency 3%. Across 120 crystals, r²SCAN's static permittivity was typically 4% off below 20, and 21% above. Our DFT code gives the electrons' response and force constants. A repeat uses VASP. Our own scripts take slopes where runs give only forces or Berry phases, impose symmetry and sum rules, find the modes, and apply Gonze and Lee's formulas.", "caveats": ["Our DFT code calculated the response to a field and the vibrations at Γ by perturbation theory in r²SCAN0, for the relaxed crystal. The force constants come from a coarser k-mesh than usual, and are corrected by the change that r²SCAN shows between the two. The field's k-mesh was a little too coarse. So the response is corrected by two thirds of the change that r²SCAN shows from that mesh to a converged one, since HSE06's electronic permittivity changed by about that share in our tests."]}, "structure": {"cell": {"a": 11.223, "b": 3.766, "c": 4.654}, "sites": [["Ge", "4c", 0.13, 0.25, 0.1186], ["Se", "4c", 0.3489, 0.25, 0.9822]], "relaxed_in": "r²SCAN0", "starting_structure": "a measured one from the Crystallography Open Database"}, "values": {"electronic_permittivity": 9.66, "static_permittivity": 14.3, "refractive_index": 3.108, "birefringence": 0.336, "lowest_optical_vibration_at_Γ_in_cm⁻¹": 28, "highest_vibration_at_Γ_without_the_longitudinal_shift_in_cm⁻¹": 252, "highest_vibration_at_Γ_with_the_longitudinal_shift_in_cm⁻¹": 252}, "notes_on_the_results": {"notes": ["Our DFT code calculated the response to a field and the vibrations at Γ by perturbation theory in r²SCAN0, for the relaxed crystal. The force constants come from a coarser k-mesh than usual, and are corrected by the change that r²SCAN shows between the two. The field's k-mesh was a little too coarse. So the response is corrected by two thirds of the change that r²SCAN shows from that mesh to a converged one, since HSE06's electronic permittivity changed by about that share in our tests. Uncorrected, its mean is 9.54.", "Electronic permittivity ε∞, with the ions held: 8.56 along a, 10.63 along b and 9.79 along c, with a mean of 9.66. Well below the gap and above the vibrations, the mean gives a refractive index of 3.108, and the birefringence is 0.336. Light that passes straight through the layers has indices of 3.128 and 3.261, which differ by 0.133.", "Born charges in e, as means over directions: Ge +2.38 (principal values +1.76, +2.57 and +2.82), Se −2.38 (principal values −3.05, −2.82 and −1.29).", "Static permittivity, with the ions free and the cell held: 11.3 along a, 17.6 along b and 14.2 along c, with a mean of 14.3. For a field straight across the layers it is 11.3. Of the 4.68 that the ions add to the mean, 2.31 comes from the vibration at 174 cm⁻¹ (kinetic energy 52% Ge and 48% Se), 0.96 from that at 213 cm⁻¹ (53% Ge and 47% Se) and 0.53 from that at 209 cm⁻¹ (50% Se and 50% Ge). The lowest vibration that adds 0.1 or more is at 82 cm⁻¹ (55% Se and 45% Ge), and adds 0.20. The polar vibrations' mean frequency, weighted by what each adds and taken over inverse squares, is 168 cm⁻¹.", "Optical vibrations at Γ, without the longitudinal shift, run from 28 to 252 cm⁻¹, and number 21. The lowest one's kinetic energy is 52% Se and 48% Ge, and the highest one's 51% Ge and 49% Se. With the field that a long polar wave brings, the polar vibrations reach 247 cm⁻¹ at most, so the highest frequency is still the 252 of one that isn't polar."]}, "run_times": {"this_calculation": ["Our DFT code, r²SCAN0 DFPT Γ-point phonons with their ground state (8 atoms, 36 k-points): 9.4 min on 16 vCPUs (Intel Xeon).", "Our DFT code, r²SCAN DFPT Γ-point phonons with their ground state, 2 runs (8 atoms): 27 s (36 k-points) and 75 s (120 k-points) on 16 vCPUs (AMD EPYC).", "Our DFT code, r²SCAN0 single point (8 atoms, 40 k-points): 41 s on 16 vCPUs (Intel Xeon).", "Our DFT code, r²SCAN0 DFPT permittivity and Born charges with their ground state (8 atoms, 40 k-points): 12 min on 16 vCPUs (AMD EPYC).", "Our DFT code, r²SCAN0 DFPT permittivity and Born charges with their ground state (8 atoms, 192 k-points): 37 min on 32 vCPUs (Intel Xeon).", "Our DFT code, r²SCAN DFPT permittivity and Born charges with their ground state (8 atoms, 40 k-points): 2.5 min on 4 vCPUs (Intel Xeon).", "Our DFT code, r²SCAN DFPT permittivity and Born charges with their ground state, 2 runs (8 atoms): 97 s (192 k-points) and 4.0 min (120 k-points, 288-point k-mesh for the field's response in a reduced basis, 1,440-point k-mesh for the sum of the electric susceptibility) on 16 vCPUs.", "Together these used 28 vCPU-hours."]}}